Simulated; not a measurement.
{"material": "Zr₂Ag on diamond(111)", "family": "contacts to diamond", "design": {"semiconductor": "diamond", "face": "(111)", "contact": "Zr2Ag", "termination": null}, "name": "Zr₂Ag on diamond(111)", "semiconductor": "diamond", "semiconductor_face": "(111)", "contact": "Zr2Ag", "contact_structure": "relaxed from COD 1509570", "contact_space_group": "I4/mmm", "spin": "none, so any magnetic order is left out", "terminating_element": null, "segregated_element": null, "method": "Periodic cells of alternating semiconductor and contact, each with two interfaces and its own orientation of the contact, which takes the strain. The learned potential PET-MAD chose each cell's endings and arrangement. Our DFT code then relaxed all but the semiconductor's middle in r²SCAN (PAW, 480 eV). A barrier joins r²SCAN's Fermi level to the bulk's HSE06 band edges through the electrostatic potential in that middle, with spin–orbit coupling in the valence edge. It and the interface energy are means of the cell's two interfaces. The interface energy is against the bulk semiconductor and the strained contact, whose strain energy is the learned potential's, at the chemical potentials given, which are in the middle of any range that is left free, and against the pure element for any added atoms. That with no reservoir has each cell at the potentials that favour it least, of those that the two crystals allow. A relaxation has settled once its forces are under 0.12 eV/Å and the next step promises under 0.03 eV, or once they are under 0.35 eV/Å and two steps have gained under 0.03 eV.", "check_against_measurements": {"summary": "This method failed its comparison with measurements on such contacts. Against published hole barriers of 38 contacts on bare or terminated diamond, it was 0.62 eV off (root mean square), and 0.31 eV too high on average. The difference between two contacts or terminations was 0.66 eV off, which ties with the 0.67 eV of predicting none. Compounds and interface energies are unchecked. That comparison came before terminated faces were made to keep their order, and a rerun of most of those cases was no better. The calculated gap is 5.30 eV, against a measured 5.47 (as quoted by Baumann and Nemanich, Journal of Applied Physics 83, 2072, 1998). So these values are this method's, and aren't known to be a real contact's.", "properties": {}}, "notes": ["with one cell, the barrier is that of the arrangement found, and another search could give a different one", "every interface is clean and at 0 K; the search lets the outer 3 to 4 Å of each crystal mix, which for a reactive metal can take up most or all of the contact, as that may be only 11 Å thick", "the search is short and can miss the lowest arrangement, and the barriers have no image lowering or band bending", "the k-mesh is shifted to leave out the zone's centre, so states at a band's very edge aren't sampled; a negative barrier means that the Fermi level lies in the band, and its size is rough", "VASP supplied the band edges' small steps from the k-mesh to the true extrema, and the spin–orbit shift"], "electron_barrier_eV": 3.78, "hole_barrier_eV": 1.52, "hse06_band_gap_eV": 5.3, "interface_energy_J_per_m2": 1.92, "interface_energy_with_no_reservoir_J_per_m2": 1.92, "values_are": "means over the cells", "cells_without_a_result": 0, "barrier_standard_error_eV": 0.14, "barrier_standard_error_is": "from the 0.14 eV by which such a contact's cells usually scatter", "chemical_potentials_against_the_elements_eV": {"C": 0.0, "Zr": -0.08, "Ag": -0.16}, "cells": [{"contact_face": "(001)", "contact_strains_percent": [-1.7, -5.4], "area_angstrom2": 49.4, "formula": "C162Ag15Zr30", "electron_barrier_eV": 3.78, "hole_barrier_eV": 1.52, "interface_energy_J_per_m2": 1.92, "k_mesh": [6, 2, 1], "largest_force_eV_per_angstrom": 0.236, "relaxation_settled": true, "thickest_mixed_layer_angstrom": 0.0, "contact_atoms": 45, "contact_atoms_over_3.6_angstrom_from_the_semiconductors": 35, "structure_from_the_learned_potential": {"lattice_angstrom": [[0.0, 4.361, 0.0], [-11.33, -2.18, 0.0], [-4.931, 0.17, 37.392]], "species": ["Ag", "Ag", "Ag", "Ag", "Ag", "Zr", "Zr", "Zr", "Zr", "Zr", "C", "C", "C", "C", "C", "C", "C", "C", "C", "C", "C", "C", "C", "C", "C", "C", "C", "C", "C", "C", "C", "C", "C", "C", "C", "C", "C", "C", "C", "C", "C", "C", "C", "C", "C", "C", "C", "C", "C", "C", "C", "C", "C", "C", "C", "C", "C", "C", "C", "C", "C", "C", "C", "C", "C", "C", "C", "C", "C", "C", "C", "C", "C", "C", "C", "C", "C", "C", "C", "C", "C", "C", "C", "C", "C", "C", "C", "C", "C", "C", "C", "C", "C", "C", "C", "C", "C", "C", "C", "C", "C", "C", "C", "C", "C", "C", "C", "C", "C", "C", "C", "C", "C", "C", "C", "C", "C", "C", "C", "C", "C", "C", "C", "C", "C", "C", "C", "C", "C", "C", "C", "C", "C", "C", "C", "C", "C", "C", "C", "C", "C", "C", "C", "C", "C", "C", "C", "C", "C", "C", "C", "C", "C", "C", "C", "C", "C", "C", "C", "C", "C", "C", "C", "C", "C", "C", "C", "C", "C", "C", "C", "C", "Zr", "Zr", "Zr", "Zr", "Zr", "Ag", "Ag", "Ag", "Ag", "Ag", "Zr", "Zr", "Zr", "Zr", "Zr", "Zr", "Zr", "Zr", "Zr", "Zr", "Ag", "Ag", "Ag", "Ag", "Ag", "Zr", "Zr", "Zr", "Zr", "Zr", "Zr", "Zr", "Zr", "Zr", "Zr"], "cartesian_positions_angstrom": [[-6.221, 1.685, -12.4], [-8.521, -0.419, -12.36], [-3.933, -0.404, -12.356], [-1.715, 1.71, -12.351], [-10.726, 1.727, -12.348], [-6.237, -0.51, -10.43], [-1.653, 3.879, -10.386], [-10.786, -0.458, -10.375], [-4.006, 1.797, -10.371], [-8.438, 1.772, -10.371], [-7.544, -1.45, -8.498], [-5.038, 2.91, -8.493], [-6.3, 0.728, -8.485], [-0.033, 2.92, -8.487], [-1.235, 0.74, -8.481], [-2.549, 2.893, -8.479], [-10.035, -1.474, -8.474], [-8.853, 0.692, -8.46], [-3.75, 0.698, -8.451], [-6.296, -0.743, -8.004], [-5.039, 1.447, -8.006], [-7.555, 1.444, -8.003], [-11.323, -0.734, -7.993], [-1.271, 3.627, -7.99], [-2.506, 1.45, -7.981], [-10.089, 1.448, -7.984], [-3.787, 3.631, -7.975], [-8.798, -0.736, -7.978], [-6.301, -0.722, -6.431], [-5.038, 1.458, -6.425], [-11.321, -0.731, -6.422], [-7.563, 1.454, -6.425], [-1.274, 3.647, -6.42], [-3.783, 3.628, -6.414], [-8.808, -0.729, -6.418], [-2.51, 1.461, -6.411], [-10.07, 1.45, -6.413], [-6.301, 2.184, -5.921], [-7.557, -0.001, -5.913], [-5.04, 0.002, -5.92], [0.002, -0.007, -5.909], [-8.812, 2.188, -5.909], [-2.532, 0.005, -5.907], [-1.251, 2.19, -5.913], [-10.07, -0.004, -5.906], [-3.779, 2.177, -5.907], [-7.55, 0.002, -4.367], [-6.299, 2.184, -4.37], [-8.815, 2.18, -4.367], [-2.525, -0.0, -4.362], [-0.006, -0.001, -4.361], [-5.04, -0.003, -4.374], [-10.072, -0.0, -4.364], [-1.263, 2.18, -4.366], [-3.779, 2.177, -4.364], [-5.038, 2.907, -3.852], [-2.522, 2.906, -3.85], [-3.787, 0.726, -3.85], [-0.003, 2.904, -3.852], [-1.264, 0.726, -3.849], [-8.812, 0.725, -3.853], [-10.075, -1.453, -3.851], [-6.292, 0.728, -3.852], [-7.558, -1.451, -3.851], [-5.036, 2.907, -2.313], [-2.518, 2.907, -2.313], [-3.777, 0.727, -2.313], [0.0, 2.907, -2.313], [-1.259, 0.727, -2.313], [-8.812, 0.727, -2.313], [-10.071, -1.454, -2.313], [-6.294, 0.727, -2.313], [-7.553, -1.454, -2.313], [-3.777, -0.727, -1.799], [-1.259, 3.634, -1.799], [-2.518, 1.454, -1.799], [-10.071, 1.454, -1.799], [0.0, 1.454, -1.799], [-7.553, 1.454, -1.799], [-8.812, -0.727, -1.799], [-5.036, 1.454, -1.799], [-6.294, -0.727, -1.799], [-3.777, -0.727, -0.257], [-1.259, 3.634, -0.257], [-2.518, 1.454, -0.257], [-10.071, 1.454, -0.257], [0.0, 1.454, -0.257], [-7.553, 1.454, -0.257], [-8.812, -0.727, -0.257], [-5.036, 1.454, -0.257], [-6.294, -0.727, -0.257], [-2.518, 0.0, 0.257], [0.0, 4.361, 0.257], [-1.259, 2.18, 0.257], [-8.812, 2.18, 0.257], [-10.071, 0.0, 0.257], [-6.294, 2.18, 0.257], [-7.553, 0.0, 0.257], [-3.777, 2.18, 0.257], [-5.036, 0.0, 0.257], [-2.518, 0.0, 1.799], [0.0, 4.361, 1.799], [-1.259, 2.18, 1.799], [-8.812, 2.18, 1.799], [-10.071, 0.0, 1.799], [-6.294, 2.18, 1.799], [-7.553, 0.0, 1.799], [-3.777, 2.18, 1.799], [-5.036, 0.0, 1.799], [-1.259, 0.727, 2.313], [-10.071, -1.454, 2.313], [0.0, 2.907, 2.313], [-7.553, -1.454, 2.313], [-8.812, 0.727, 2.313], [-5.036, 2.907, 2.313], [-6.294, 0.727, 2.313], [-2.518, 2.907, 2.313], [-3.777, 0.727, 2.313], [-1.256, 0.716, 3.853], [-10.068, -1.456, 3.858], [0.004, 2.904, 3.851], [-7.55, -1.453, 3.849], [-8.81, 0.721, 3.849], [-5.036, 2.896, 3.852], [-6.305, 0.719, 3.85], [-2.517, 2.9, 3.847], [-3.78, 0.723, 3.853], [-2.517, 1.446, 4.355], [-8.808, -0.73, 4.368], [0.0, 1.452, 4.362], [-10.066, 1.447, 4.363], [-5.043, 1.442, 4.362], [-1.257, 3.624, 4.367], [-6.292, -0.732, 4.365], [-3.773, 3.628, 4.362], [-7.559, 1.456, 4.365], [0.002, 1.457, 5.903], [-2.53, 1.461, 5.905], [-8.808, -0.73, 5.919], [-5.042, 1.447, 5.906], [-1.259, 3.633, 5.912], [-10.074, 1.458, 5.91], [-6.301, -0.725, 5.905], [-3.774, -0.723, 5.912], [-7.543, 1.456, 5.913], [-5.035, -0.007, 6.409], [-1.264, 2.175, 6.408], [-11.33, -2.173, 6.406], [-10.072, -0.0, 6.418], [-6.293, 2.189, 6.413], [-3.796, 2.184, 6.416], [-2.509, 0.008, 6.413], [-7.548, 0.005, 6.422], [-8.81, 2.172, 6.417], [-11.324, -2.18, 7.964], [-5.016, 0.007, 7.971], [-6.307, 2.181, 7.972], [-1.276, 2.181, 7.977], [-3.788, 2.193, 7.988], [-2.512, 0.014, 7.985], [-10.071, 0.001, 7.996], [-8.817, 2.186, 7.996], [-7.555, 0.004, 7.999], [-0.028, 2.93, 8.441], [-6.254, 0.75, 8.451], [-1.228, 0.737, 8.476], [-5.079, 2.932, 8.468], [-2.545, 2.902, 8.472], [-8.81, 0.717, 8.479], [-3.751, 0.721, 8.479], [-7.565, -1.464, 8.488], [-10.075, -1.46, 8.483], [-6.69, -0.316, 10.364], [-11.106, -0.343, 10.369], [-4.329, 1.915, 10.369], [-2.131, -0.241, 10.381], [-8.88, 1.964, 10.425], [-4.394, -0.273, 12.336], [-6.591, 1.876, 12.347], [-11.182, 1.858, 12.349], [-2.07, 1.926, 12.342], [-8.897, -0.232, 12.392], [-6.624, -0.282, 14.421], [-4.355, 1.901, 14.416], [-11.166, -0.284, 14.423], [-8.894, 1.909, 14.432], [-2.104, -0.278, 14.419], [-8.893, -0.28, 16.616], [-6.622, 1.899, 16.614], [-2.097, 1.898, 16.615], [-11.164, 1.898, 16.616], [-4.359, -0.282, 16.613], [-11.157, -0.278, 18.69], [-8.889, 1.903, 18.688], [-4.358, 1.902, 18.69], [-2.094, -0.279, 18.692], [-6.622, -0.277, 18.687], [-8.887, -0.282, 20.772], [-6.624, 1.899, 20.773], [-2.098, 1.898, 20.776], [-11.157, 1.896, 20.772], [-4.362, -0.282, 20.775], [-11.155, -0.291, 22.955], [-8.884, 1.902, 22.966], [-4.367, 1.897, 22.971], [-2.096, -0.281, 22.966], [-6.617, -0.286, 22.968]]}, "structure_relaxed_in_r2scan": {"lattice_angstrom": [[0.0, 4.361, 0.0], [-11.33, -2.18, 0.0], [-4.834, 0.139, 37.57]], "species": ["Ag", "Ag", "Ag", "Ag", "Ag", "Zr", "Zr", "Zr", "Zr", "Zr", "C", "C", "C", "C", "C", "C", "C", "C", "C", "C", "C", "C", "C", "C", "C", "C", "C", "C", "C", "C", "C", "C", "C", "C", "C", "C", "C", "C", "C", "C", "C", "C", "C", "C", "C", "C", "C", "C", "C", "C", "C", "C", "C", "C", "C", "C", "C", "C", "C", "C", "C", "C", "C", "C", "C", "C", "C", "C", "C", "C", "C", "C", "C", "C", "C", "C", "C", "C", "C", "C", "C", "C", "C", "C", "C", "C", "C", "C", "C", "C", "C", "C", "C", "C", "C", "C", "C", "C", "C", "C", "C", "C", "C", "C", "C", "C", "C", "C", "C", "C", "C", "C", "C", "C", "C", "C", "C", "C", "C", "C", "C", "C", "C", "C", "C", "C", "C", "C", "C", "C", "C", "C", "C", "C", "C", "C", "C", "C", "C", "C", "C", "C", "C", "C", "C", "C", "C", "C", "C", "C", "C", "C", "C", "C", "C", "C", "C", "C", "C", "C", "C", "C", "C", "C", "C", "C", "C", "C", "C", "C", "C", "C", "Zr", "Zr", "Zr", "Zr", "Zr", "Ag", "Ag", "Ag", "Ag", "Ag", "Zr", "Zr", "Zr", "Zr", "Zr", "Zr", "Zr", "Zr", "Zr", "Zr", "Ag", "Ag", "Ag", "Ag", "Ag", "Zr", "Zr", "Zr", "Zr", "Zr", "Zr", "Zr", "Zr", "Zr", "Zr"], "cartesian_positions_angstrom": [[-6.288, 1.707, -12.487], [-8.576, -0.41, -12.421], [-3.989, -0.405, -12.421], [-1.749, 1.755, -12.341], [-10.82, 1.755, -12.34], [-6.286, -0.46, -10.493], [-1.792, 3.924, -10.346], [-10.777, -0.431, -10.344], [-4.163, 1.777, -10.389], [-8.407, 1.775, -10.386], [-7.553, -1.438, -8.499], [-5.034, 2.922, -8.5], [-6.295, 0.745, -8.499], [-0.029, 2.914, -8.461], [-1.232, 0.734, -8.46], [-2.554, 2.88, -8.469], [-10.036, -1.483, -8.468], [-8.858, 0.692, -8.468], [-3.731, 0.694, -8.467], [-6.294, -0.722, -8.015], [-5.036, 1.455, -8.015], [-7.554, 1.455, -8.014], [-11.325, -0.738, -7.983], [-1.266, 3.622, -7.983], [-2.501, 1.444, -7.977], [-10.089, 1.442, -7.978], [-3.782, 3.627, -7.978], [-8.808, -0.736, -7.979], [-6.297, -0.723, -6.43], [-5.027, 1.458, -6.431], [-11.324, -0.728, -6.412], [-7.563, 1.459, -6.432], [-1.27, 3.638, -6.412], [-3.781, 3.635, -6.416], [-8.808, -0.729, -6.417], [-2.513, 1.453, -6.412], [-10.081, 1.448, -6.412], [-6.295, 2.182, -5.932], [-7.555, 0.004, -5.922], [-5.038, 0.003, -5.921], [-0.002, -0.001, -5.91], [-8.819, 2.181, -5.915], [-2.523, 0.0, -5.906], [-1.26, 2.183, -5.915], [-10.069, -0.005, -5.909], [-3.774, 2.184, -5.912], [-7.554, 0.004, -4.37], [-6.297, 2.179, -4.373], [-8.812, 2.182, -4.37], [-2.52, 0.002, -4.362], [-0.004, -0.002, -4.363], [-5.038, 0.001, -4.37], [-10.069, -0.002, -4.365], [-1.259, 2.182, -4.367], [-3.778, 2.182, -4.367], [-5.039, 2.908, -3.858], [-2.518, 2.909, -3.854], [-3.78, 0.729, -3.855], [0.001, 2.904, -3.854], [-1.26, 0.729, -3.853], [-8.814, 0.73, -3.855], [-10.073, -1.455, -3.854], [-6.295, 0.725, -3.858], [-7.554, -1.451, -3.858], [-5.036, 2.907, -2.313], [-2.518, 2.907, -2.313], [-3.777, 0.727, -2.313], [0.0, 2.907, -2.313], [-1.259, 0.727, -2.313], [-8.812, 0.727, -2.313], [-10.071, -1.454, -2.313], [-6.294, 0.727, -2.313], [-7.553, -1.454, -2.313], [-3.777, -0.727, -1.799], [-1.259, 3.634, -1.799], [-2.518, 1.454, -1.799], [-10.071, 1.454, -1.799], [0.0, 1.454, -1.799], [-7.553, 1.454, -1.799], [-8.812, -0.727, -1.799], [-5.036, 1.454, -1.799], [-6.294, -0.727, -1.799], [-3.777, -0.727, -0.257], [-1.259, 3.634, -0.257], [-2.518, 1.454, -0.257], [-10.071, 1.454, -0.257], [0.0, 1.454, -0.257], [-7.553, 1.454, -0.257], [-8.812, -0.727, -0.257], [-5.036, 1.454, -0.257], [-6.294, -0.727, -0.257], [-2.518, 0.0, 0.257], [0.0, 4.361, 0.257], [-1.259, 2.18, 0.257], [-8.812, 2.18, 0.257], [-10.071, 0.0, 0.257], [-6.294, 2.18, 0.257], [-7.553, 0.0, 0.257], [-3.777, 2.18, 0.257], [-5.036, 0.0, 0.257], [-2.518, 0.0, 1.799], [0.0, 4.361, 1.799], [-1.259, 2.18, 1.799], [-8.812, 2.18, 1.799], [-10.071, 0.0, 1.799], [-6.294, 2.18, 1.799], [-7.553, 0.0, 1.799], [-3.777, 2.18, 1.799], [-5.036, 0.0, 1.799], [-1.259, 0.727, 2.313], [-10.071, -1.454, 2.313], [0.0, 2.907, 2.313], [-7.553, -1.454, 2.313], [-8.812, 0.727, 2.313], [-5.036, 2.907, 2.313], [-6.294, 0.727, 2.313], [-2.518, 2.907, 2.313], [-3.777, 0.727, 2.313], [-1.262, 0.73, 3.854], [-10.068, -1.452, 3.859], [-0.001, 2.911, 3.855], [-7.553, -1.452, 3.858], [-8.811, 0.73, 3.859], [-5.037, 2.909, 3.854], [-6.298, 0.728, 3.854], [-2.519, 2.91, 3.853], [-3.782, 0.727, 3.853], [-2.524, 1.456, 4.362], [-8.81, -0.724, 4.374], [0.0, 1.456, 4.364], [-10.07, 1.454, 4.368], [-5.04, 1.456, 4.365], [-1.26, 3.639, 4.364], [-6.295, -0.723, 4.369], [-3.777, 3.635, 4.366], [-7.554, 1.455, 4.373], [-0.002, 1.448, 5.91], [-2.514, 1.454, 5.909], [-8.812, -0.727, 5.933], [-5.036, 1.452, 5.908], [-1.255, 3.635, 5.907], [-10.065, 1.45, 5.919], [-6.287, -0.734, 5.914], [-3.774, -0.73, 5.913], [-7.554, 1.448, 5.924], [-5.027, -0.0, 6.412], [-1.261, 2.183, 6.41], [-11.322, -2.184, 6.414], [-10.081, -0.004, 6.431], [-6.298, 2.176, 6.417], [-3.783, 2.176, 6.411], [-2.508, 0.0, 6.41], [-7.54, -0.007, 6.431], [-8.81, 2.179, 6.432], [-11.325, -2.173, 7.977], [-5.016, 0.01, 7.977], [-6.3, 2.188, 7.979], [-1.274, 2.19, 7.976], [-3.781, 2.192, 7.982], [-2.51, 0.01, 7.982], [-10.07, 0.001, 8.015], [-8.813, 2.179, 8.016], [-7.553, 0.001, 8.013], [-0.045, 2.942, 8.466], [-6.245, 0.76, 8.467], [-1.223, 0.754, 8.47], [-5.071, 2.936, 8.467], [-2.543, 2.899, 8.46], [-8.81, 0.711, 8.498], [-3.747, 0.72, 8.461], [-7.554, -1.467, 8.497], [-10.074, -1.466, 8.5], [-6.715, -0.317, 10.383], [-10.955, -0.324, 10.389], [-4.341, 1.883, 10.342], [-1.995, -0.288, 10.346], [-8.832, 1.916, 10.493], [-4.303, -0.3, 12.335], [-6.544, 1.868, 12.418], [-11.133, 1.859, 12.419], [-2.044, 1.882, 12.338], [-8.833, -0.251, 12.486], [-6.563, -0.295, 14.538], [-4.3, 1.889, 14.511], [-11.124, -0.297, 14.538], [-8.844, 1.892, 14.578], [-2.057, -0.294, 14.513], [-8.846, -0.29, 16.741], [-6.569, 1.887, 16.726], [-2.051, 1.888, 16.714], [-11.123, 1.885, 16.729], [-4.31, -0.292, 16.714], [-11.121, -0.292, 18.781], [-8.843, 1.889, 18.781], [-4.318, 1.889, 18.782], [-2.063, -0.292, 18.781], [-6.572, -0.291, 18.781], [-8.841, -0.288, 20.835], [-6.583, 1.89, 20.85], [-2.065, 1.891, 20.838], [-11.118, 1.887, 20.822], [-4.324, -0.292, 20.852], [-11.118, -0.295, 22.986], [-8.84, 1.894, 23.026], [-4.332, 1.888, 23.053], [-2.068, -0.289, 23.027], [-6.577, -0.29, 23.051]]}}], "run_times": ["structure search with the learned potential PET-MAD (207 atoms): 1,174 s on 16 vCPUs (AMD EPYC).", "r²SCAN relaxation in our DFT code (207 atoms): 800 s on 16 vCPUs (Intel Xeon).", "r²SCAN single point in our DFT code (207 atoms): 688 s on 16 vCPUs (Intel Xeon)."]}